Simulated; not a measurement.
{"formula": "ZrO2", "space_group": "Pbca", "property": "point defect", "of": {"defect": "Ta on Zr's site"}, "method": {"name": "HSE06 supercell at one k-point, with the atoms held where r²SCAN left them after a search in PBEsol, and corrected for its size", "program": "VASP 6.6.1, with our DFT code for the band gap and the permittivities, and pydefect 0.10.1 for the correction"}, "notes": ["Charges from +1 to −1 were calculated, in a supercell of 96 atoms whose images lie 10.5 Å apart. There, at one mean-value k-point, away from Γ, VASP relaxed twelve defect structures with PBEsol, and then, with r²SCAN, the best at each charge that the defect held. A relaxation stops, often at its first step in the second functional, once it is predicted to gain under 4 meV more in the first or 8 meV in the second, and that gain is counted. One that runs out of steps may have up to 50 meV left. The size correction (after Kumagai and Oba) uses a static permittivity of 22 to 28 by axis.", "VASP then ran HSE06 on four of the defect's structures and on the perfect cell, with the atoms held. Those are the states that were stable in r²SCAN or might become so, with any other spin that lay lowest in PBEsol but that neither of the two could hold, and the hybrid hasn't tested any other charge. The valence-band top is the perfect cell's highest level, moved by r²SCAN's step from its k-point to the true top, and the gap of 5.4 eV is HSE06's by our DFT code.", "Where Ta has a partly filled d or f shell, its levels are less sure, since its structures and spins come from semilocal functionals, and a hybrid too can misplace such a shell.", "Each charge's spin was chosen at a k-point that splits degenerate levels, and in PBEsol unless another came close there, so a higher one may be the true one. Only the nearest neighbours are listed, so longer bonds may be left out.", "The remaining notes are on the crystal's structure and ground state.", "The gap in r²SCAN is typically 20 to 30% too narrow, by our tests."], "caution": "Some of these results are doubtful; see the notes after them.", "structure": {"cell": {"a": 5.099, "b": 10.092, "c": 5.27}, "sites": [["Zr", "8c", 0.247, 0.1156, 0.0342], ["O", "8c", 0.0021, 0.0222, 0.7388], ["O", "8c", 0.1277, 0.7104, 0.3742]], "relaxed_in": "r²SCAN", "starting_structure": "a calculated one from the Materials Project"}, "values": {"host_band_gap_eV": 5.38, "stable_charges": [1, 0, -1], "transition_levels": [{"charges": "+1/0", "above_valence_band_eV": 4.67, "below_conduction_band_eV": 0.71}, {"charges": "0/-1", "above_valence_band_eV": 5.15, "below_conduction_band_eV": 0.23}]}, "ground_state": {"method": "r²SCAN", "program": "our DFT code", "energy_above_hull_meV_per_atom": 13, "magnetic_order": "none"}, "notes_on_the_results": {"notes": ["As the Fermi level rises through the gap, the defect's charge goes from +1 to 0, then −1. (+1/0) lies 4.67 eV above the valence-band top and 0.71 eV below the conduction-band bottom. (0/−1) lies 5.15 eV above the valence-band top and 0.23 eV below the conduction-band bottom.", "Counting from the valence-band top, the study from r²SCAN's energies, in the same gap, has (+1/0) at 4.50 eV; (0/−1) unsettled at 5.19 eV. That study's energy at a charge of 0 isn't plain r²SCAN's, whose self-interaction tends to spread a carrier. The trapped electron's energy is taken from its orbital, as calculated in the same structure without that carrier.", "At a charge of +1, it has 7 O at 1.94 to 2.16 Å, where Zr had 7 O at 2.05 to 2.23 Å. At a charge of 0, with one unpaired electron and 83% of the atoms' spin on one Ta, it has 7 O at 2.04 to 2.18 Å, where Zr had 7 O at 2.05 to 2.23 Å. At a charge of −1, with two unpaired electrons and 72% of the atoms' spin on one Ta, it has 7 O at 2.09 to 2.21 Å, where Zr had 7 O at 2.05 to 2.23 Å.", "With self-interaction taken out, the study in r²SCAN traps an electron 0.88 eV from the conduction-band bottom, at a charge of 0. Methods can differ by half an eV or more on such a carrier, even on one structure.", "HSE06 often makes so wide a gap too narrow, by a few tenths of an eV or, in the widest, by over 2 eV, so levels may lie further from one edge or both than is given, and one just inside the true gap may be missed.", "The remaining notes are on the crystal's structure and ground state.", "The crystal lies 13 meV per atom above another structure of this formula, a measured one (COD 2300296) in space group P2_1/c."], "on_the_method": {"known_error": "Twenty donors' levels were 0.13 eV from measured ones on average, but the eight deeper than 0.1 eV were 0.3 off and the worst 1.2."}}, "run_times": {"this_property": ["Our DFT code, r²SCAN single point (24 atoms, 48 k-points): 15 s on 4 vCPUs (AMD EPYC).", "Our DFT code, HSE06 single point with band energies (24 atoms, 18 k-points, bands at 3 k-points): 66 s on 16 vCPUs (AMD EPYC).", "Our DFT code, r²SCAN single point with band energies (24 atoms, 64 k-points, bands at 4 k-points): 18 s on 4 vCPUs (AMD EPYC).", "Our DFT code, r²SCAN DFPT Γ-point phonons, permittivity and Born charges with their ground state (24 atoms, 48 k-points, further k-points of its own for the field's response): 71 s on 16 vCPUs (AMD EPYC).", "pydefect, finite-size charge corrections, 21 runs: 2 to 3 s each on 4 vCPUs (AMD EPYC), summing to 48 s.", "Its runs, timed or not, include those on the perfect crystal, and the semilocal search for the defect's structures."]}}